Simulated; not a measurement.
{"formula": "Sc2ZrNi2", "space_group": "P4/mbm", "property": "Bader charges", "method": {"name": "r²SCAN, with Bader's analysis of the density", "program": "our DFT code", "known_error": "In our tests on over 100 crystals, our DFT code's and VASP's mean charges of an element differed by 0.01 e in the median, and by about 0.3 e at most, in perchlorates, where our DFT code's match a calculation with all the electrons."}, "notes": ["A Bader charge is not an oxidation state: in a salt it's usually smaller, and in an alloy it also counts how the atoms share the space.", "Our own script averages the atoms' charges, and gives any maximum of the density on a bond between two like atoms of a non-metal or metalloid to those atoms.", "Electrons between the atoms, as in an electride, count as an atom's unless the density has a maximum there."], "caution": "The crystal's structure or ground state is in some doubt; see the notes after the results.", "structure": {"cell": {"a": 6.485, "c": 4.272}, "sites": [["Sc", "4g", 0.1707, 0.6707, 0], ["Zr", "2b", 0, 0, 0.5], ["Ni", "4h", 0.3727, 0.8727, 0.5]], "relaxed_in": "r²SCAN", "starting_structure": "a calculated one from the Alexandria database"}, "values": {"mean_charges_e": {"Sc": 1.46, "Zr": 0.58, "Ni": -1.75}, "mean_basin_volumes_Å3": {"Sc": 12.2, "Zr": 20.8, "Ni": 22.4}}, "ground_state": {"method": "r²SCAN", "program": "our DFT code", "energy_above_hull_meV_per_atom": 73, "magnetic_order": "none"}, "notes_on_the_results": {"notes": ["The remaining notes are on the crystal's structure and ground state.", "The crystal's relaxation moved far from the starting structure."]}, "run_times": {"this_property": ["Our DFT code, r²SCAN single point with Bader charges (10 atoms, 504 k-points): 26 s on 4 vCPUs (AMD EPYC)."]}}